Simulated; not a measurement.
{"formula": "VBrCl3", "space_group": "P2_1/m", "property": "effective masses", "method": {"name": "r²SCAN+U+rVV10 without spin–orbit coupling or phonons, as the bare bands' conductivity masses, averaged over each edge's carriers at 300 K", "program": "The DFT code and BoltzTraP2 26.3.1"}, "notes": ["A carrier's mass is the harmonic mean over directions.", "The distance to the next band is the least at one k-point, among the states within 0.1 eV of the edge.", "The masses are averaged over magnetic domains.", "The moments are held in their order, which a real crystal may have lost at 300 K. Another order, even of nearly the same energy, can halve or double a heavy mass.", "These masses can depend strongly on the U, and with the same U two codes differed by a quarter in one of our tests. Real carriers in such a crystal may hop as small polarons, which are left out.", "The remaining notes are on the crystal's structure and ground state.", "In our tests on five chlorides and bromides, the gap in r²SCAN with a U was up to 1.5 eV too narrow.", "r²SCAN+U+rVV10 can choose the wrong magnetic order, or give one to a crystal that really has none.", "A U can give moments to a compound with one d electron that really has none, as it does the metal SrVO₃, and VO₂, whose ions really pair."], "caution": "Some of these results are doubtful; see the notes after them.", "structure": {"cell": {"a": 5.398, "b": 7.49, "c": 7.316, "beta": 89.63}, "sites": [["V", "2e", 0.2458, 0.25, 0.2431], ["Br", "2e", 0.4895, 0.25, 0.4969], ["Cl", "2e", 0.4872, 0.25, 0.0098], ["Cl", "4f", 0.012, 0.0191, 0.2471]], "relaxed_in": "r²SCAN+U+rVV10 (U = 1 eV on V)", "starting_structure": "a calculated one from the Alexandria database"}, "values": {"electron_mass_mₑ": 26, "electron_masses_by_direction_mₑ": {"at 10° from [101]": 22, "along b": 24, "at 26° from the normal to the bc plane": 38}, "electron_density_of_states_mass_mₑ": 11, "effective_density_of_conduction_states_at_300_K_per_cm3": 8.6e+20, "distance_to_the_next_conduction_band_of_its_spin_eV": 0.0, "hole_mass_mₑ": 5.0, "hole_masses_by_direction_mₑ": {"along b": 3.7, "at 11° from [101]": 4.6, "at 25° from the normal to the bc plane": 9.0}, "hole_density_of_states_mass_mₑ": 4.2, "effective_density_of_valence_states_at_300_K_per_cm3": 2.2e+20, "distance_to_the_next_valence_band_of_its_spin_eV": 0.16}, "ground_state": {"method": "r²SCAN+U+rVV10", "program": "dft", "energy_above_hull_meV_per_atom": 103, "magnetic_order": "antiferromagnetic"}, "notes_on_the_results": {"notes": ["The gap of these bands, 0.68 eV, is well under HSE06's, 1.95, but HSE06 can overstate the gaps of such compounds, so either may be the nearer.", "The magnetic cell is twice as large as the crystal's primitive cell. That folds the bands, so the next band can be the same one, brought from another wavevector.", "The remaining notes are on the crystal's structure and ground state.", "The crystal's relaxation moved far from the starting structure."], "on_the_method": {"known_error": "We have no test on magnets or on crystals of molecules or on bands as narrow as its electrons' and holes', whose masses depend strongly on the functional and the U, and whose real carriers often hop as small polarons."}}, "run_times": {"this_property": ["r²SCAN+U+rVV10 single point with band energies, 5 runs (20 atoms, 4×4×4 k-mesh, spin-polarised): from 35 s (bands at 46 k-points) to 2.4 min (bands at 320 k-points) on 16 vCPUs (Intel Xeon), summing to 6.5 min.", "BoltzTraP2, band interpolation and Boltzmann transport (20 atoms, 8 bands, 365 irreducible k-points): 6 s on 4 vCPUs (AMD EPYC).", "Together these used 1.8 vCPU-hours."]}}